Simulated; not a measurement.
{"material": "amorphous Al₀.₉Y₀.₁O₁.₅ on GaN", "family": "amorphous insulators on GaN and silicon carbide", "design": {"channel": "GaN", "host": "Al", "guest": "Y", "share": 0.1, "nitrogen": 0}, "what": "one periodic stack of amorphous Al₀.₉Y₀.₁O₁.₅ and GaN(0001), with two interfaces", "formula": "Al45Ga120Y5H18N120O84", "method": "Quenched from the melt with the learned potential PET-MAD, and partly relaxed in r²SCAN with the channel's inner planes held. The barriers use this stack's line-up, HSE06 edges for the channel, and dielectric-dependent PBE0 edges for the vibrating glass. The channel is two mirrored halves, whose backs are capped with hydrogen and face each other across a gap.", "check_against_measurements": {"summary": "Barriers for holes were compared with 18 photoemission values from three groups, mostly of simple oxides on GaN. A change of insulator within one group's values was 0.63 eV off, against 1.03 eV for predicting no change, but among the metal oxides alone it was hardly better than predicting no change. Barriers for electrons failed the same check (1.6 eV off, no better than no change), and oxynitrides, the interface's own dipole and the other properties are unchecked.", "properties": {"barrier for holes": {"bar": "missed, with an error in a change of 0.63 eV, where 0.5 was allowed and predicting no change gives 1.03", "least_change_taken_as_resolved": "0.65 eV"}}, "failed": {"barrier for electrons": "an error in a change of 1.63 eV, against a bar of 0.50 and 1.60 for predicting no change"}}, "known_limit": "Against 12 measured cases on GaN and SiC, ten of this method's conduction edges were within about 0.8 eV, as often high as low. MgO's was about 3 eV too low, and that of an oxide of Al and Ti 1.5 eV too high. So a change in the barrier for electrons between insulators was no better than predicting none.", "caveats": ["By our own rule, a cell is partly crystallised if its cations' strongest Bragg peak is over half a perfect crystal's. Glassy ones have 0.15 to 0.4 of it, and some lie between.", "The hybrid's gaps of these glasses can miss those of real films by about 2 eV either way. Silica's is 9.9 eV against a measured 8.9 (Afanas'ev and Stesmans, 2000), and MgO's barriers on GaN are 2.3 eV for holes and 0.1 for electrons, against a measured 1.2 and 2.8 (Supardan and colleagues, 2019)."], "against_photoemission": "This very pair wasn't compared. In the check's Al₂O₃ on GaN, the insulator's conduction edge over the channel's valence edge is 0.13 eV above the median of 3 series of measurements (whose values span 0.8 eV), and the barrier for holes is within 0.1 eV of the median of 2 series of measurements (whose values span 0.8 eV). This design may miss by another amount.", "quench_ps": 13.8, "partly_crystallised": false, "strongest_bragg_peak_of_the_cations": 0.375, "barriers_ev": {"electrons": 2.918, "holes": 0.978}, "r2scan_gap_at_one_k_point_ev": 1.805, "largest_force_left_ev_angstrom": 0.044, "structure_from_learned_potential": {"lattice_angstrom": [[9.567, 5.524, 0.0], [-9.567, 5.524, 0.0], [0.0, 0.0, 45.763]], "sites_fractional": [["Ga", 0.0079, 0.5076, 0.6135], ["Ga", 0.1654, 0.8339, 0.6124], ["Ga", 0.0049, 0.0042, 0.6122], ["Ga", 0.1681, 0.3317, 0.6135], ["Ga", 0.3345, 0.6716, 0.6132], ["Ga", 0.3327, 0.1755, 0.6109], ["Ga", 0.5019, 0.4963, 0.6136], ["Ga", 0.6629, 0.832, 0.6127], ["Ga", 0.504, 0.0004, 0.6119], ["Ga", 0.6607, 0.3289, 0.6132], ["Ga", 0.8351, 0.6721, 0.6124], ["Ga", 0.8349, 0.1743, 0.6117], ["N", 0.1702, 0.6718, 0.5982], ["N", 0.3345, 0.0037, 0.6012], ["N", 0.164, 0.1682, 0.5969], ["N", 0.3354, 0.5025, 0.6015], ["N", 0.5, 0.8333, 0.5978], ["N", 0.5031, 0.3358, 0.5971], ["N", 0.6667, 0.6675, 0.5989], ["N", 0.8333, 0.002, 0.6014], ["N", 0.6669, 0.1681, 0.5978], ["N", 0.8335, 0.5006, 0.602], ["N", 0.0011, 0.8357, 0.5982], ["N", 0.0041, 0.3387, 0.5987], ["Ga", 0.1671, 0.667, 0.556], ["Ga", 0.3336, 0.0005, 0.5568], ["Ga", 0.166, 0.1671, 0.5553], ["Ga", 0.3337, 0.5002, 0.5572], ["Ga", 0.4998, 0.8329, 0.5557], ["Ga", 0.5008, 0.3341, 0.5555], ["Ga", 0.6663, 0.6664, 0.5564], ["Ga", 0.8332, 0.0001, 0.5569], ["Ga", 0.6667, 0.1671, 0.5557], ["Ga", 0.8332, 0.4996, 0.5572], ["Ga", 0.0002, 0.8336, 0.5559], ["Ga", 0.0011, 0.3343, 0.5564], ["N", 0.0, 0.5, 0.5424], ["N", 0.1667, 0.8333, 0.5424], ["N", 0.0, 0.0, 0.5424], ["N", 0.1667, 0.3333, 0.5424], ["N", 0.3333, 0.6667, 0.5424], ["N", 0.3333, 0.1667, 0.5424], ["N", 0.5, 0.5, 0.5424], ["N", 0.6667, 0.8333, 0.5424], ["N", 0.5, 0.0, 0.5424], ["N", 0.6667, 0.3333, 0.5424], ["N", 0.8333, 0.6667, 0.5424], ["N", 0.8333, 0.1667, 0.5424], ["Ga", 0.0, 0.5, 0.4996], ["Ga", 0.1667, 0.8333, 0.4996], ["Ga", 0.0, 0.0, 0.4996], ["Ga", 0.1667, 0.3333, 0.4996], ["Ga", 0.3333, 0.6667, 0.4996], ["Ga", 0.3333, 0.1667, 0.4996], ["Ga", 0.5, 0.5, 0.4996], ["Ga", 0.6667, 0.8333, 0.4996], ["Ga", 0.5, 0.0, 0.4996], ["Ga", 0.6667, 0.3333, 0.4996], ["Ga", 0.8333, 0.6667, 0.4996], ["Ga", 0.8333, 0.1667, 0.4996], ["N", 0.1667, 0.6667, 0.4856], ["N", 0.3333, 1.0, 0.4856], ["N", 0.1667, 0.1667, 0.4856], ["N", 0.3333, 0.5, 0.4856], ["N", 0.5, 0.8333, 0.4856], ["N", 0.5, 0.3333, 0.4856], ["N", 0.6667, 0.6667, 0.4856], ["N", 0.8333, 1.0, 0.4856], ["N", 0.6667, 0.1667, 0.4856], ["N", 0.8333, 0.5, 0.4856], ["N", 0.0, 0.8333, 0.4856], ["N", 1.0, 0.3333, 0.4856], ["Ga", 0.1667, 0.6667, 0.4429], ["Ga", 0.3333, 1.0, 0.4429], ["Ga", 0.1667, 0.1667, 0.4429], ["Ga", 0.3333, 0.5, 0.4429], ["Ga", 0.5, 0.8333, 0.4429], ["Ga", 0.5, 0.3333, 0.4429], ["Ga", 0.6667, 0.6667, 0.4429], ["Ga", 0.8333, 1.0, 0.4429], ["Ga", 0.6667, 0.1667, 0.4429], ["Ga", 0.8333, 0.5, 0.4429], ["Ga", 0.0, 0.8333, 0.4429], ["Ga", 1.0, 0.3333, 0.4429], ["N", 0.0, 0.5, 0.4289], ["N", 0.1667, 0.8333, 0.4289], ["N", 0.0, 0.0, 0.4289], ["N", 0.1667, 0.3333, 0.4289], ["N", 0.3333, 0.6667, 0.4289], ["N", 0.3333, 0.1667, 0.4289], ["N", 0.5, 0.5, 0.4289], ["N", 0.6667, 0.8333, 0.4289], ["N", 0.5, 0.0, 0.4289], ["N", 0.6667, 0.3333, 0.4289], ["N", 0.8333, 0.6667, 0.4289], ["N", 0.8333, 0.1667, 0.4289], ["Ga", 0.0, 0.5, 0.3861], ["Ga", 0.1667, 0.8333, 0.3861], ["Ga", 0.0, 0.0, 0.3861], ["Ga", 0.1667, 0.3333, 0.3861], ["Ga", 0.3333, 0.6667, 0.3861], ["Ga", 0.3333, 0.1667, 0.3861], ["Ga", 0.5, 0.5, 0.3861], ["Ga", 0.6667, 0.8333, 0.3861], ["Ga", 0.5, 0.0, 0.3861], ["Ga", 0.6667, 0.3333, 0.3861], ["Ga", 0.8333, 0.6667, 0.3861], ["Ga", 0.8333, 0.1667, 0.3861], ["N", 0.1667, 0.6667, 0.3721], ["N", 0.3333, 1.0, 0.3721], ["N", 0.1667, 0.1667, 0.3721], ["N", 0.3333, 0.5, 0.3721], ["N", 0.5, 0.8333, 0.3721], ["N", 0.5, 0.3333, 0.3721], ["N", 0.6667, 0.6667, 0.3721], ["N", 0.8333, 1.0, 0.3721], ["N", 0.6667, 0.1667, 0.3721], ["N", 0.8333, 0.5, 0.3721], ["N", 0.0, 0.8333, 0.3721], ["N", 1.0, 0.3333, 0.3721], ["H", 0.3333, 1.0, 0.3498], ["H", 0.1667, 0.1667, 0.3498], ["H", 0.3333, 0.5, 0.3498], ["H", 0.5, 0.8333, 0.3498], ["H", 0.6667, 0.6667, 0.3498], ["H", 0.6667, 0.1667, 0.3498], ["H", 0.8333, 0.5, 0.3498], ["H", 0.0, 0.8333, 0.3498], ["H", 1.0, 0.3333, 0.3498], ["Ga", 0.995, 0.4973, 0.9997], ["Ga", 0.1682, 0.8269, 0.9993], ["Ga", 0.0068, 0.9951, 0.9998], ["Ga", 0.1721, 0.3349, 0.0014], ["Ga", 0.33, 0.662, 0.9993], ["Ga", 0.3376, 0.1648, 0.9986], ["Ga", 0.5023, 0.4991, 0.9992], ["Ga", 0.6667, 0.832, 0.0066], ["Ga", 0.5051, 0.0042, 0.9991], ["Ga", 0.667, 0.3351, 0.0008], ["Ga", 0.8401, 0.6729, 0.0005], ["Ga", 0.8428, 0.1689, 0.9979], ["N", 0.1657, 0.6606, 0.0143], ["N", 0.3338, 0.9964, 0.0135], ["N", 0.1694, 0.1655, 0.0135], ["N", 0.3388, 0.5013, 0.0144], ["N", 0.4988, 0.8318, 0.0131], ["N", 0.4984, 0.3327, 0.0144], ["N", 0.668, 0.6655, 0.0142], ["N", 0.8375, 0.999, 0.0124], ["N", 0.6772, 0.171, 0.0136], ["N", 0.832, 0.5029, 0.0144], ["N", 0.0054, 0.8326, 0.0154], ["N", 0.0042, 0.334, 0.014], ["Ga", 0.1661, 0.6656, 0.0566], ["Ga", 0.3326, 0.9991, 0.0561], ["Ga", 0.1679, 0.1666, 0.0564], ["Ga", 0.3344, 0.5005, 0.0567], ["Ga", 0.4979, 0.8333, 0.057], ["Ga", 0.4992, 0.3328, 0.0567], ["Ga", 0.6668, 0.6644, 0.0574], ["Ga", 0.8359, 0.0022, 0.0569], ["Ga", 0.6685, 0.1677, 0.0562], ["Ga", 0.8335, 0.5002, 0.0567], ["Ga", 0.0011, 0.8331, 0.0571], ["Ga", 0.0006, 0.3338, 0.0565], ["N", 0.0, 0.5, 0.0707], ["N", 0.1667, 0.8333, 0.0707], ["N", 0.0, 0.0, 0.0707], ["N", 0.1667, 0.3333, 0.0707], ["N", 0.3333, 0.6667, 0.0707], ["N", 0.3333, 0.1667, 0.0707], ["N", 0.5, 0.5, 0.0707], ["N", 0.6667, 0.8333, 0.0707], ["N", 0.5, 0.0, 0.0707], ["N", 0.6667, 0.3333, 0.0707], ["N", 0.8333, 0.6667, 0.0707], ["N", 0.8333, 0.1667, 0.0707], ["Ga", 0.0, 0.5, 0.1135], ["Ga", 0.1667, 0.8333, 0.1135], ["Ga", 0.0, 0.0, 0.1135], ["Ga", 0.1667, 0.3333, 0.1135], ["Ga", 0.3333, 0.6667, 0.1135], ["Ga", 0.3333, 0.1667, 0.1135], ["Ga", 0.5, 0.5, 0.1135], ["Ga", 0.6667, 0.8333, 0.1135], ["Ga", 0.5, 0.0, 0.1135], ["Ga", 0.6667, 0.3333, 0.1135], ["Ga", 0.8333, 0.6667, 0.1135], ["Ga", 0.8333, 0.1667, 0.1135], ["N", 0.1667, 0.6667, 0.1275], ["N", 0.3333, 1.0, 0.1275], ["N", 0.1667, 0.1667, 0.1275], ["N", 0.3333, 0.5, 0.1275], ["N", 0.5, 0.8333, 0.1275], ["N", 0.5, 0.3333, 0.1275], ["N", 0.6667, 0.6667, 0.1275], ["N", 0.8333, 1.0, 0.1275], ["N", 0.6667, 0.1667, 0.1275], ["N", 0.8333, 0.5, 0.1275], ["N", 0.0, 0.8333, 0.1275], ["N", 1.0, 0.3333, 0.1275], ["Ga", 0.1667, 0.6667, 0.1703], ["Ga", 0.3333, 1.0, 0.1703], ["Ga", 0.1667, 0.1667, 0.1703], ["Ga", 0.3333, 0.5, 0.1703], ["Ga", 0.5, 0.8333, 0.1703], ["Ga", 0.5, 0.3333, 0.1703], ["Ga", 0.6667, 0.6667, 0.1703], ["Ga", 0.8333, 1.0, 0.1703], ["Ga", 0.6667, 0.1667, 0.1703], ["Ga", 0.8333, 0.5, 0.1703], ["Ga", 0.0, 0.8333, 0.1703], ["Ga", 1.0, 0.3333, 0.1703], ["N", 0.0, 0.5, 0.1842], ["N", 0.1667, 0.8333, 0.1842], ["N", 0.0, 0.0, 0.1842], ["N", 0.1667, 0.3333, 0.1842], ["N", 0.3333, 0.6667, 0.1842], ["N", 0.3333, 0.1667, 0.1842], ["N", 0.5, 0.5, 0.1842], ["N", 0.6667, 0.8333, 0.1842], ["N", 0.5, 0.0, 0.1842], ["N", 0.6667, 0.3333, 0.1842], ["N", 0.8333, 0.6667, 0.1842], ["N", 0.8333, 0.1667, 0.1842], ["Ga", 0.0, 0.5, 0.227], ["Ga", 0.1667, 0.8333, 0.227], ["Ga", 0.0, 0.0, 0.227], ["Ga", 0.1667, 0.3333, 0.227], ["Ga", 0.3333, 0.6667, 0.227], ["Ga", 0.3333, 0.1667, 0.227], ["Ga", 0.5, 0.5, 0.227], ["Ga", 0.6667, 0.8333, 0.227], ["Ga", 0.5, 0.0, 0.227], ["Ga", 0.6667, 0.3333, 0.227], ["Ga", 0.8333, 0.6667, 0.227], ["Ga", 0.8333, 0.1667, 0.227], ["N", 0.1667, 0.6667, 0.241], ["N", 0.3333, 1.0, 0.241], ["N", 0.1667, 0.1667, 0.241], ["N", 0.3333, 0.5, 0.241], ["N", 0.5, 0.8333, 0.241], ["N", 0.5, 0.3333, 0.241], ["N", 0.6667, 0.6667, 0.241], ["N", 0.8333, 1.0, 0.241], ["N", 0.6667, 0.1667, 0.241], ["N", 0.8333, 0.5, 0.241], ["N", 0.0, 0.8333, 0.241], ["N", 1.0, 0.3333, 0.241], ["H", 0.3333, 1.0, 0.2633], ["H", 0.1667, 0.1667, 0.2633], ["H", 0.3333, 0.5, 0.2633], ["H", 0.5, 0.8333, 0.2633], ["H", 0.6667, 0.6667, 0.2633], ["H", 0.6667, 0.1667, 0.2633], ["H", 0.8333, 0.5, 0.2633], ["H", 0.0, 0.8333, 0.2633], ["H", 1.0, 0.3333, 0.2633], ["O", 0.5574, 0.1926, 0.8483], ["Al", 0.2953, 0.4758, 0.8702], ["Al", 0.1738, 0.1722, 0.6716], ["O", 0.8017, 0.4096, 0.8717], ["O", 0.6705, 0.6467, 0.7046], ["O", 0.506, 0.523, 0.9581], ["O", 0.0833, 0.5748, 0.8733], ["O", 0.424, 0.4439, 0.8558], ["O", 0.9775, 0.5013, 0.7534], ["O", 0.8348, 0.1589, 0.8552], ["O", 0.3067, 0.4067, 0.8003], ["O", 0.0618, 0.5202, 0.6526], ["Al", 0.0033, 0.348, 0.6654], ["O", 0.5014, 0.7782, 0.7071], ["Al", 0.2011, 0.7111, 0.6732], ["O", 0.0731, 0.598, 0.807], ["O", 0.6756, 0.773, 0.7589], ["Al", 0.5205, 0.9599, 0.7858], ["O", 0.1477, 0.947, 0.9158], ["Al", 0.011, 0.8049, 0.9414], ["Al", 0.6175, 0.5945, 0.7652], ["O", 0.4997, 0.3162, 0.7958], ["O", 0.6721, 0.8198, 0.8457], ["Al", 0.1431, 0.282, 0.8141], ["O", 0.1016, 0.8776, 0.7978], ["Al", 0.8646, 0.3158, 0.9381], ["O", 0.1998, 0.3445, 0.9608], ["Al", 0.1412, 0.6172, 0.772], ["Al", 0.3075, 0.4658, 0.7632], ["Al", 0.4743, 0.4451, 0.8169], ["O", 0.5001, 0.942, 0.7478], ["Al", 0.7232, 0.522, 0.714], ["Al", 0.9267, 0.5868, 0.8793], ["O", 0.1485, 0.3349, 0.8522], ["O", 0.2839, 0.0406, 0.8646], ["Al", 0.3501, 0.7814, 0.7303], ["Y", 0.4717, 0.2763, 0.7472], ["O", 0.9916, 0.9899, 0.7597], ["O", 0.2959, 0.618, 0.759], ["O", 0.6403, 0.4746, 0.8357], ["O", 0.5564, 0.9958, 0.6506], ["Al", 0.0002, 0.5151, 0.715], ["O", 0.1059, 0.1095, 0.8184], ["O", 0.1243, 0.7957, 0.6527], ["O", 0.1604, 0.3288, 0.7496], ["O", 0.7233, 0.6505, 0.883], ["O", 0.7303, 0.5318, 0.754], ["O", 0.4767, 0.923, 0.858], ["Al", 0.6845, 0.8021, 0.8007], ["O", 0.3, 0.0562, 0.7461], ["O", 0.5696, 0.3706, 0.7038], ["O", 0.1765, 0.6318, 0.7076], ["Al", 0.3025, 0.9676, 0.8986], ["O", 0.8291, 0.9958, 0.8051], ["O", 0.5556, 0.497, 0.6526], ["Al", 0.6297, 0.3235, 0.8211], ["Al", 0.398, 0.0108, 0.841], ["O", 0.5742, 0.3798, 0.8989], ["O", 0.6199, 0.7856, 0.6529], ["Al", 0.5393, 0.1716, 0.9421], ["O", 0.8408, 0.7245, 0.6525], ["O", 0.9456, 0.651, 0.9155], ["O", 0.1319, 0.7742, 0.9608], ["Al", 0.8134, 0.0025, 0.8456], ["O", 0.9195, 0.9444, 0.8632], ["Al", 0.6271, 0.2559, 0.8858], ["O", 0.6839, 0.1056, 0.783], ["Al", 0.0734, 0.7428, 0.8229], ["O", 0.8968, 0.1904, 0.9578], ["O", 0.8176, 0.914, 0.7056], ["O", 0.0387, 0.9785, 0.9607], ["O", 0.1189, 0.2914, 0.6533], ["O", 0.3067, 0.4999, 0.908], ["O", 0.352, 0.6447, 0.8551], ["Al", 0.261, 0.9925, 0.7095], ["O", 0.319, 0.156, 0.6914], ["O", 0.6554, 0.1088, 0.7027], ["Y", 0.1306, 0.1068, 0.8682], ["Al", 0.0225, 0.2499, 0.7269], ["Al", 0.06, 0.261, 0.9352], ["Al", 0.6649, 0.1605, 0.6682], ["Al", 0.8567, 0.1427, 0.7841], ["O", 0.2379, 0.8217, 0.8387], ["O", 0.3298, 0.2591, 0.6458], ["O", 0.5712, 0.6112, 0.8007], ["O", 0.2215, 0.7901, 0.7571], ["O", 0.9494, 0.7056, 0.8511], ["O", 0.2738, 0.7973, 0.9014], ["Al", 0.3466, 0.5023, 0.9446], ["Al", 0.6747, 0.118, 0.7403], ["O", 0.7919, 0.3781, 0.8049], ["O", 0.9868, 0.3551, 0.7028], ["O", 0.6372, 0.3412, 0.9614], ["O", 0.4595, 0.4743, 0.7489], ["O", 0.3438, 0.7222, 0.6527], ["Al", 0.9865, 0.9517, 0.7968], ["Al", 0.0068, 0.8448, 0.6683], ["O", 0.5298, 0.828, 0.8043], ["O", 0.4621, 0.1123, 0.9074], ["O", 0.3082, 0.6277, 0.9596], ["O", 0.6767, 0.2799, 0.7475], ["Al", 0.5903, 0.4895, 0.8705], ["Al", 0.6626, 0.7946, 0.7211], ["Al", 0.5054, 0.8391, 0.671], ["O", 0.3466, 0.1587, 0.9579], ["O", 0.8425, 0.7075, 0.9609], ["Al", 0.803, 0.423, 0.7681], ["O", 0.7088, 0.2462, 0.9197], ["O", 0.8604, 0.1552, 0.7453], ["O", 0.0687, 0.1489, 0.7039], ["Al", 0.2519, 0.9408, 0.776], ["O", 0.839, 0.7875, 0.8117], ["O", 0.5299, 0.0323, 0.9611], ["Al", 0.5029, 0.7975, 0.8425], ["Al", 0.2538, 0.7247, 0.8665], ["Y", 0.6962, 0.529, 0.9335], ["O", 0.0151, 0.3693, 0.9164], ["Y", 0.1372, 0.6097, 0.9287], ["Al", 0.82, 0.7625, 0.852], ["O", 0.0582, 0.0098, 0.6514], ["O", 0.4, 0.0062, 0.8005], ["O", 0.5967, 0.2633, 0.6519], ["O", 0.9961, 0.2857, 0.8012], ["O", 0.9481, 0.4676, 0.9607], ["Al", 0.1864, 0.0898, 0.9392], ["Al", 0.9782, 0.9806, 0.7224], ["Al", 0.6695, 0.6661, 0.6667], ["Y", 0.9452, 0.3714, 0.8423], ["O", 0.0712, 0.9016, 0.7041], ["Al", 0.4788, 0.3101, 0.6708], ["O", 0.8796, 0.5524, 0.7001], ["O", 0.3221, 0.8789, 0.6974], ["O", 0.13, 0.1773, 0.9151], ["O", 0.8342, 0.2296, 0.6508]]}, "structure_after_r2scan": {"lattice_angstrom": [[9.567, 5.524, 0.0], [-9.567, 5.524, 0.0], [0.0, 0.0, 45.763]], "sites_fractional": [["Ga", 0.0061, 0.5051, 0.6138], ["Ga", 0.1631, 0.8313, 0.6129], ["Ga", 0.0036, 0.0024, 0.6126], ["Ga", 0.1662, 0.3293, 0.614], ["Ga", 0.3326, 0.6701, 0.6136], ["Ga", 0.3313, 0.1739, 0.6113], ["Ga", 0.5004, 0.4945, 0.6139], ["Ga", 0.6608, 0.8299, 0.6133], ["Ga", 0.5025, 0.9987, 0.6123], ["Ga", 0.659, 0.3269, 0.6137], ["Ga", 0.8329, 0.6702, 0.6128], ["Ga", 0.8331, 0.1722, 0.6121], ["N", 0.1683, 0.6698, 0.5983], ["N", 0.3328, 0.0019, 0.6014], ["N", 0.1628, 0.1665, 0.597], ["N", 0.3336, 0.5006, 0.6016], ["N", 0.4985, 0.8319, 0.598], ["N", 0.5018, 0.3341, 0.5973], ["N", 0.6652, 0.6661, 0.5989], ["N", 0.8317, 0.0001, 0.6015], ["N", 0.6655, 0.1666, 0.5979], ["N", 0.8319, 0.499, 0.602], ["N", 0.9994, 0.8338, 0.5983], ["N", 0.0025, 0.3364, 0.5988], ["Ga", 0.167, 0.6669, 0.5562], ["Ga", 0.3333, 0.0003, 0.5571], ["Ga", 0.1659, 0.1671, 0.5555], ["Ga", 0.3334, 0.5, 0.5575], ["Ga", 0.4998, 0.8329, 0.556], ["Ga", 0.5008, 0.334, 0.5557], ["Ga", 0.6662, 0.6664, 0.5565], ["Ga", 0.833, 0.9999, 0.5572], ["Ga", 0.6665, 0.167, 0.556], ["Ga", 0.8331, 0.4995, 0.5575], ["Ga", 1.0, 0.8334, 0.5561], ["Ga", 0.001, 0.3341, 0.5565], ["N", 0.0, 0.5, 0.5424], ["N", 0.1667, 0.8333, 0.5424], ["N", 0.0, 0.0, 0.5424], ["N", 0.1667, 0.3333, 0.5424], ["N", 0.3333, 0.6667, 0.5424], ["N", 0.3333, 0.1667, 0.5424], ["N", 0.5, 0.5, 0.5424], ["N", 0.6667, 0.8333, 0.5424], ["N", 0.5, 0.0, 0.5424], ["N", 0.6667, 0.3333, 0.5424], ["N", 0.8333, 0.6667, 0.5424], ["N", 0.8333, 0.1667, 0.5424], ["Ga", 0.0, 0.5, 0.4996], ["Ga", 0.1667, 0.8333, 0.4996], ["Ga", 0.0, 0.0, 0.4996], ["Ga", 0.1667, 0.3333, 0.4996], ["Ga", 0.3333, 0.6667, 0.4996], ["Ga", 0.3333, 0.1667, 0.4996], ["Ga", 0.5, 0.5, 0.4996], ["Ga", 0.6667, 0.8333, 0.4996], ["Ga", 0.5, 0.0, 0.4996], ["Ga", 0.6667, 0.3333, 0.4996], ["Ga", 0.8333, 0.6667, 0.4996], ["Ga", 0.8333, 0.1667, 0.4996], ["N", 0.1667, 0.6667, 0.4856], ["N", 0.3333, 1.0, 0.4856], ["N", 0.1667, 0.1667, 0.4856], ["N", 0.3333, 0.5, 0.4856], ["N", 0.5, 0.8333, 0.4856], ["N", 0.5, 0.3333, 0.4856], ["N", 0.6667, 0.6667, 0.4856], ["N", 0.8333, 1.0, 0.4856], ["N", 0.6667, 0.1667, 0.4856], ["N", 0.8333, 0.5, 0.4856], ["N", 0.0, 0.8333, 0.4856], ["N", 1.0, 0.3333, 0.4856], ["Ga", 0.1667, 0.6667, 0.4429], ["Ga", 0.3333, 1.0, 0.4429], ["Ga", 0.1667, 0.1667, 0.4429], ["Ga", 0.3333, 0.5, 0.4429], ["Ga", 0.5, 0.8333, 0.4429], ["Ga", 0.5, 0.3333, 0.4429], ["Ga", 0.6667, 0.6667, 0.4429], ["Ga", 0.8333, 1.0, 0.4429], ["Ga", 0.6667, 0.1667, 0.4429], ["Ga", 0.8333, 0.5, 0.4429], ["Ga", 0.0, 0.8333, 0.4429], ["Ga", 1.0, 0.3333, 0.4429], ["N", 0.0, 0.5, 0.4289], ["N", 0.1667, 0.8333, 0.4289], ["N", 0.0, 0.0, 0.4289], ["N", 0.1667, 0.3333, 0.4289], ["N", 0.3333, 0.6667, 0.4289], ["N", 0.3333, 0.1667, 0.4289], ["N", 0.5, 0.5, 0.4289], ["N", 0.6667, 0.8333, 0.4289], ["N", 0.5, 0.0, 0.4289], ["N", 0.6667, 0.3333, 0.4289], ["N", 0.8333, 0.6667, 0.4289], ["N", 0.8333, 0.1667, 0.4289], ["Ga", 0.0, 0.5, 0.3861], ["Ga", 0.1667, 0.8333, 0.3861], ["Ga", 0.0, 0.0, 0.3861], ["Ga", 0.1667, 0.3333, 0.3861], ["Ga", 0.3333, 0.6667, 0.3861], ["Ga", 0.3333, 0.1667, 0.3861], ["Ga", 0.5, 0.5, 0.3861], ["Ga", 0.6667, 0.8333, 0.3861], ["Ga", 0.5, 0.0, 0.3861], ["Ga", 0.6667, 0.3333, 0.3861], ["Ga", 0.8333, 0.6667, 0.3861], ["Ga", 0.8333, 0.1667, 0.3861], ["N", 0.1667, 0.6667, 0.3721], ["N", 0.3333, 1.0, 0.3721], ["N", 0.1667, 0.1667, 0.3721], ["N", 0.3333, 0.5, 0.3721], ["N", 0.5, 0.8333, 0.3721], ["N", 0.5, 0.3333, 0.3721], ["N", 0.6667, 0.6667, 0.3721], ["N", 0.8333, 1.0, 0.3721], ["N", 0.6667, 0.1667, 0.3721], ["N", 0.8333, 0.5, 0.3721], ["N", 0.0, 0.8333, 0.3721], ["N", 1.0, 0.3333, 0.3721], ["H", 0.3333, 1.0, 0.3498], ["H", 0.1667, 0.1667, 0.3498], ["H", 0.3333, 0.5, 0.3498], ["H", 0.5, 0.8333, 0.3498], ["H", 0.6667, 0.6667, 0.3498], ["H", 0.6667, 0.1667, 0.3498], ["H", 0.8333, 0.5, 0.3498], ["H", 0.0, 0.8333, 0.3498], ["H", 1.0, 0.3333, 0.3498], ["Ga", 0.9929, 0.497, 0.9995], ["Ga", 0.1656, 0.8264, 0.9993], ["Ga", 0.0052, 0.9952, 0.9999], ["Ga", 0.1703, 0.3353, 0.0013], ["Ga", 0.3283, 0.6622, 0.9992], ["Ga", 0.3353, 0.1648, 0.9985], ["Ga", 0.5003, 0.4989, 0.9989], ["Ga", 0.6656, 0.832, 0.0061], ["Ga", 0.5035, 0.0049, 0.999], ["Ga", 0.6653, 0.3357, 0.0004], ["Ga", 0.838, 0.6727, 0.0003], ["Ga", 0.8412, 0.1693, 0.9979], ["N", 0.1638, 0.6603, 0.0143], ["N", 0.332, 0.9966, 0.0134], ["N", 0.168, 0.166, 0.0135], ["N", 0.3372, 0.5013, 0.0144], ["N", 0.4978, 0.8324, 0.013], ["N", 0.4965, 0.3327, 0.0142], ["N", 0.6661, 0.6653, 0.0141], ["N", 0.8364, 0.9994, 0.0124], ["N", 0.676, 0.1716, 0.0136], ["N", 0.8304, 0.503, 0.0144], ["N", 0.0034, 0.8325, 0.0154], ["N", 0.0028, 0.3341, 0.014], ["Ga", 0.1658, 0.6657, 0.0564], ["Ga", 0.3324, 0.9995, 0.0559], ["Ga", 0.1678, 0.1668, 0.0562], ["Ga", 0.3342, 0.5003, 0.0566], ["Ga", 0.4976, 0.8333, 0.0567], ["Ga", 0.499, 0.3329, 0.0564], ["Ga", 0.6665, 0.6644, 0.0572], ["Ga", 0.8357, 0.0022, 0.0567], ["Ga", 0.6685, 0.168, 0.056], ["Ga", 0.8331, 0.5003, 0.0566], ["Ga", 0.0009, 0.833, 0.057], ["Ga", 0.0004, 0.334, 0.0564], ["N", 0.0, 0.5, 0.0707], ["N", 0.1667, 0.8333, 0.0707], ["N", 0.0, 0.0, 0.0707], ["N", 0.1667, 0.3333, 0.0707], ["N", 0.3333, 0.6667, 0.0707], ["N", 0.3333, 0.1667, 0.0707], ["N", 0.5, 0.5, 0.0707], ["N", 0.6667, 0.8333, 0.0707], ["N", 0.5, 0.0, 0.0707], ["N", 0.6667, 0.3333, 0.0707], ["N", 0.8333, 0.6667, 0.0707], ["N", 0.8333, 0.1667, 0.0707], ["Ga", 0.0, 0.5, 0.1135], ["Ga", 0.1667, 0.8333, 0.1135], ["Ga", 0.0, 0.0, 0.1135], ["Ga", 0.1667, 0.3333, 0.1135], ["Ga", 0.3333, 0.6667, 0.1135], ["Ga", 0.3333, 0.1667, 0.1135], ["Ga", 0.5, 0.5, 0.1135], ["Ga", 0.6667, 0.8333, 0.1135], ["Ga", 0.5, 0.0, 0.1135], ["Ga", 0.6667, 0.3333, 0.1135], ["Ga", 0.8333, 0.6667, 0.1135], ["Ga", 0.8333, 0.1667, 0.1135], ["N", 0.1667, 0.6667, 0.1275], ["N", 0.3333, 1.0, 0.1275], ["N", 0.1667, 0.1667, 0.1275], ["N", 0.3333, 0.5, 0.1275], ["N", 0.5, 0.8333, 0.1275], ["N", 0.5, 0.3333, 0.1275], ["N", 0.6667, 0.6667, 0.1275], ["N", 0.8333, 1.0, 0.1275], ["N", 0.6667, 0.1667, 0.1275], ["N", 0.8333, 0.5, 0.1275], ["N", 0.0, 0.8333, 0.1275], ["N", 1.0, 0.3333, 0.1275], ["Ga", 0.1667, 0.6667, 0.1703], ["Ga", 0.3333, 1.0, 0.1703], ["Ga", 0.1667, 0.1667, 0.1703], ["Ga", 0.3333, 0.5, 0.1703], ["Ga", 0.5, 0.8333, 0.1703], ["Ga", 0.5, 0.3333, 0.1703], ["Ga", 0.6667, 0.6667, 0.1703], ["Ga", 0.8333, 1.0, 0.1703], ["Ga", 0.6667, 0.1667, 0.1703], ["Ga", 0.8333, 0.5, 0.1703], ["Ga", 0.0, 0.8333, 0.1703], ["Ga", 1.0, 0.3333, 0.1703], ["N", 0.0, 0.5, 0.1842], ["N", 0.1667, 0.8333, 0.1842], ["N", 0.0, 0.0, 0.1842], ["N", 0.1667, 0.3333, 0.1842], ["N", 0.3333, 0.6667, 0.1842], ["N", 0.3333, 0.1667, 0.1842], ["N", 0.5, 0.5, 0.1842], ["N", 0.6667, 0.8333, 0.1842], ["N", 0.5, 0.0, 0.1842], ["N", 0.6667, 0.3333, 0.1842], ["N", 0.8333, 0.6667, 0.1842], ["N", 0.8333, 0.1667, 0.1842], ["Ga", 0.0, 0.5, 0.227], ["Ga", 0.1667, 0.8333, 0.227], ["Ga", 0.0, 0.0, 0.227], ["Ga", 0.1667, 0.3333, 0.227], ["Ga", 0.3333, 0.6667, 0.227], ["Ga", 0.3333, 0.1667, 0.227], ["Ga", 0.5, 0.5, 0.227], ["Ga", 0.6667, 0.8333, 0.227], ["Ga", 0.5, 0.0, 0.227], ["Ga", 0.6667, 0.3333, 0.227], ["Ga", 0.8333, 0.6667, 0.227], ["Ga", 0.8333, 0.1667, 0.227], ["N", 0.1667, 0.6667, 0.241], ["N", 0.3333, 1.0, 0.241], ["N", 0.1667, 0.1667, 0.241], ["N", 0.3333, 0.5, 0.241], ["N", 0.5, 0.8333, 0.241], ["N", 0.5, 0.3333, 0.241], ["N", 0.6667, 0.6667, 0.241], ["N", 0.8333, 1.0, 0.241], ["N", 0.6667, 0.1667, 0.241], ["N", 0.8333, 0.5, 0.241], ["N", 0.0, 0.8333, 0.241], ["N", 1.0, 0.3333, 0.241], ["H", 0.3333, 1.0, 0.2633], ["H", 0.1667, 0.1667, 0.2633], ["H", 0.3333, 0.5, 0.2633], ["H", 0.5, 0.8333, 0.2633], ["H", 0.6667, 0.6667, 0.2633], ["H", 0.6667, 0.1667, 0.2633], ["H", 0.8333, 0.5, 0.2633], ["H", 0.0, 0.8333, 0.2633], ["H", 1.0, 0.3333, 0.2633], ["O", 0.5487, 0.1904, 0.8482], ["Al", 0.287, 0.4759, 0.8703], ["Al", 0.1706, 0.1691, 0.6721], ["O", 0.7936, 0.4107, 0.8722], ["O", 0.6652, 0.6442, 0.7049], ["O", 0.5028, 0.5244, 0.958], ["O", 0.0762, 0.5741, 0.8734], ["O", 0.415, 0.4429, 0.856], ["O", 0.9689, 0.4976, 0.7534], ["O", 0.8213, 0.1572, 0.8549], ["O", 0.2974, 0.4073, 0.8008], ["O", 0.0586, 0.5158, 0.6528], ["Al", 0.0001, 0.3442, 0.6659], ["O", 0.4964, 0.7748, 0.7074], ["Al", 0.1966, 0.7074, 0.6737], ["O", 0.0623, 0.5991, 0.8068], ["O", 0.6694, 0.7713, 0.759], ["Al", 0.5113, 0.9571, 0.7861], ["O", 0.1429, 0.9454, 0.9162], ["Al", 0.0072, 0.8046, 0.9414], ["Al", 0.6091, 0.5922, 0.7654], ["O", 0.4884, 0.3139, 0.7961], ["O", 0.6641, 0.8189, 0.8461], ["Al", 0.134, 0.2825, 0.8145], ["O", 0.0929, 0.8783, 0.7979], ["Al", 0.8594, 0.3149, 0.9379], ["O", 0.1964, 0.3465, 0.9607], ["Al", 0.1313, 0.6157, 0.772], ["Al", 0.2997, 0.4662, 0.7637], ["Al", 0.4652, 0.4443, 0.8171], ["O", 0.4919, 0.9386, 0.7481], ["Al", 0.7159, 0.5179, 0.7145], ["Al", 0.9206, 0.587, 0.8794], ["O", 0.1396, 0.3337, 0.8528], ["O", 0.2774, 0.0427, 0.8647], ["Al", 0.3428, 0.777, 0.731], ["Y", 0.4621, 0.2738, 0.7478], ["O", 0.9869, 0.989, 0.7596], ["O", 0.289, 0.6194, 0.7594], ["O", 0.6306, 0.4722, 0.8359], ["O", 0.5536, 0.9937, 0.6509], ["Al", 0.9923, 0.5094, 0.7151], ["O", 0.0962, 0.1096, 0.8186], ["O", 0.1194, 0.7914, 0.6529], ["O", 0.1518, 0.3322, 0.7498], ["O", 0.7143, 0.6484, 0.8834], ["O", 0.723, 0.5305, 0.7544], ["O", 0.4647, 0.9195, 0.8579], ["Al", 0.6771, 0.8008, 0.8008], ["O", 0.2923, 0.0539, 0.7461], ["O", 0.5609, 0.3685, 0.7043], ["O", 0.1686, 0.6255, 0.7076], ["Al", 0.2966, 0.9671, 0.8982], ["O", 0.821, 0.9955, 0.8052], ["O", 0.5537, 0.4949, 0.6527], ["Al", 0.6191, 0.321, 0.821], ["Al", 0.3879, 0.009, 0.8408], ["O", 0.5635, 0.3769, 0.899], ["O", 0.6149, 0.7823, 0.6532], ["Al", 0.5343, 0.1728, 0.9418], ["O", 0.837, 0.7232, 0.6527], ["O", 0.9404, 0.6506, 0.9156], ["O", 0.1262, 0.7718, 0.9611], ["Al", 0.8049, 0.0024, 0.8459], ["O", 0.9114, 0.9452, 0.8637], ["Al", 0.619, 0.2543, 0.8856], ["O", 0.6733, 0.1043, 0.7835], ["Al", 0.0629, 0.7431, 0.8229], ["O", 0.8935, 0.1906, 0.9578], ["O", 0.8136, 0.9114, 0.7054], ["O", 0.0365, 0.9782, 0.961], ["O", 0.116, 0.2883, 0.6537], ["O", 0.3003, 0.501, 0.9081], ["O", 0.3434, 0.6437, 0.855], ["Al", 0.256, 0.9877, 0.7098], ["O", 0.3135, 0.1493, 0.6911], ["O", 0.6499, 0.1076, 0.7032], ["Y", 0.1239, 0.1074, 0.8679], ["Al", 0.0143, 0.2448, 0.7275], ["Al", 0.0565, 0.2619, 0.9351], ["Al", 0.6624, 0.1581, 0.6686], ["Al", 0.8464, 0.1434, 0.785], ["O", 0.2256, 0.8219, 0.8393], ["O", 0.3274, 0.2567, 0.6461], ["O", 0.5632, 0.61, 0.8008], ["O", 0.2095, 0.7873, 0.7565], ["O", 0.9411, 0.7066, 0.8517], ["O", 0.2671, 0.7965, 0.9013], ["Al", 0.3435, 0.504, 0.9445], ["Al", 0.6668, 0.1168, 0.741], ["O", 0.7817, 0.3758, 0.8051], ["O", 0.9791, 0.3494, 0.7031], ["O", 0.6331, 0.3428, 0.9612], ["O", 0.4505, 0.4723, 0.7493], ["O", 0.3398, 0.7209, 0.6529], ["Al", 0.9777, 0.9522, 0.7969], ["Al", 0.0027, 0.8418, 0.6686], ["O", 0.5228, 0.8263, 0.8044], ["O", 0.4566, 0.1104, 0.9073], ["O", 0.3047, 0.6284, 0.9598], ["O", 0.6683, 0.2788, 0.7478], ["Al", 0.5813, 0.4875, 0.8706], ["Al", 0.6586, 0.7932, 0.7213], ["Al", 0.5006, 0.8367, 0.6716], ["O", 0.3423, 0.1586, 0.9579], ["O", 0.8386, 0.7076, 0.9609], ["Al", 0.7952, 0.4214, 0.7685], ["O", 0.7035, 0.2464, 0.9194], ["O", 0.852, 0.1532, 0.7461], ["O", 0.0653, 0.1465, 0.7044], ["Al", 0.2413, 0.9376, 0.7758], ["O", 0.8315, 0.7876, 0.812], ["O", 0.5268, 0.0353, 0.9612], ["Al", 0.4951, 0.7965, 0.8425], ["Al", 0.2463, 0.725, 0.8662], ["Y", 0.6928, 0.5309, 0.9326], ["O", 0.0096, 0.3683, 0.9162], ["Y", 0.1329, 0.6092, 0.9285], ["Al", 0.8112, 0.7625, 0.8526], ["O", 0.056, 0.0071, 0.6516], ["O", 0.3892, 0.0017, 0.8003], ["O", 0.5944, 0.2612, 0.6522], ["O", 0.9872, 0.286, 0.8017], ["O", 0.9438, 0.4662, 0.9607], ["Al", 0.1822, 0.0894, 0.9391], ["Al", 0.9735, 0.9769, 0.7226], ["Al", 0.6656, 0.6637, 0.6672], ["Y", 0.9354, 0.3702, 0.8426], ["O", 0.0662, 0.8976, 0.7043], ["Al", 0.4748, 0.3066, 0.6712], ["O", 0.871, 0.5461, 0.7002], ["O", 0.3165, 0.8738, 0.6976], ["O", 0.1253, 0.1765, 0.9151], ["O", 0.8312, 0.2253, 0.6511]]}, "definitions": "The barrier for holes is the channel's valence edge less the insulator's, and that for electrons is the insulator's conduction edge less the channel's. By our own rule, the glass's valence edge passes over one filled level for every 20 anions, which in oxides usually puts it 0.2 to 0.7 eV under the highest, and with nitrogen can put it further. Its conduction edge passes over up to as many empty levels that are spread over fewer than ten atoms.", "run_times": ["r²SCAN and HSE06 on the channel's crystal (4 atoms): 11 s on 16 vCPUs (Intel Xeon).", "melt, quench and vibrations of the glass with PET-MAD, 6 runs (120 atoms): 1,290 to 1,602 s each on 4 vCPUs (Intel Xeon).", "r²SCAN relaxation of the glass in the DFT code, 6 runs (120 atoms): 128 to 296 s each on 16 vCPUs (AMD EPYC, Intel Xeon).", "levels of the glass in the DFT code, once with HSE06 and twice with dielectric-dependent PBE0, 6 runs (120 atoms): 147 to 430 s each on 16 vCPUs (AMD EPYC, Intel Xeon).", "melt and quench of the insulator on the channel with PET-MAD, 10 runs (302 atoms): 955 to 2,778 s each on 16 vCPUs (AMD EPYC, Intel Xeon).", "r²SCAN relaxation of the stack in the DFT code, 10 runs (392 atoms): 277 to 527 s each on 16 vCPUs (AMD EPYC, Intel Xeon)."]}